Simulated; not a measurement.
{"formula": "RuZnSi4", "space_group": "I4/mcm", "property": "band gap", "method": {"name": "HSE06, without phonons or spin–orbit coupling", "program": "dft", "known_error": "In our tests HSE06 closed several narrow gaps, of up to 0.3 eV, and an optical one of 0.75 eV. A zero can also be false where the real crystal has a lower symmetry."}, "structure": {"cell": {"a": 5.959, "c": 9.765}, "sites": [["Ru", "4a", 0, 0, 0.25], ["Zn", "4c", 0, 0, 0], ["Si", "16l", 0.1429, 0.6429, 0.139]], "relaxed_in": "r²SCAN", "starting_structure": "a calculated one from the Alexandria database"}, "values": {"band_gap_eV": 0.0}, "ground_state": {"method": "r²SCAN", "program": "dft", "energy_above_hull_meV_per_atom": 135, "band_gap_eV": 0.0, "magnetic_order": "none"}, "notes_on_the_results": {"notes": ["The valence and conduction bands overlap, by at least 0.58 eV."]}, "run_times": {"this_property": ["HSE06 single point with band energies (12 atoms, 5×5×5 k-mesh, bands at 6 k-points): 26 s on 16 vCPUs (Intel Xeon)."]}}